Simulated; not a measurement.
{"formula": "K3Sr2SbO6", "space_group": "C2/m", "property": "band gap", "method": {"name": "HSE06, without phonons or spin–orbit coupling, but for the values that name the coupling", "program": "dft", "known_error": "In our tests on crystals other than halides to which it gave 4 to 6 eV, HSE06 missed 14 measured band gaps by 0.4 eV on average, nearly always too narrow, and 28 edges of absorption by as much, either way."}, "notes": ["The change that spin–orbit coupling makes to the gap is from HSE06 made self-consistent with it.", "Coordinates of k are in the reciprocal axes of the conventional cell."], "values": {"band_gap_eV": 4.01, "gap_type": "direct", "valence_top_at": "Γ", "conduction_bottom_at": "Γ", "least_direct_gap_eV": 4.01, "band_gap_with_spin_orbit_eV": 4.01, "least_direct_gap_with_spin_orbit_eV": 4.01}, "structure": {"cell": {"a": 6.126, "b": 10.603, "c": 6.474, "beta": 108.59}, "sites": [["K", "2a", 0, 0, 0], ["K", "4g", 0, 0.3359, 0], ["Sr", "4h", 0, 0.1669, 0.5], ["Sb", "2d", 0, 0.5, 0.5], ["O", "4i", 0.287, 0, 0.6869], ["O", "8j", 0.2011, 0.362, 0.6889]], "relaxed_in": "r²SCAN", "starting_structure": "a calculated one from the Alexandria database"}, "ground_state": {"method": "r²SCAN", "program": "dft", "energy_above_hull_meV_per_atom": 0, "band_gap_eV": 2.99, "band_gap_with_spin_orbit_eV": 2.99, "magnetic_order": "none"}, "notes_on_the_results": {"notes": ["The valence bands are as high at a point near k = (0.42, 0.5, 0.25), to within 0.01 eV."]}, "run_times": {"this_property": ["HSE06 single point with band energies (12 atoms, 45 k-points, bands at 8 k-points): 31 s on 16 vCPUs (AMD EPYC).", "HSE06 single point with band energies (12 atoms, 3×3×3 k-mesh, bands at 1 k-point): 10 s on 16 vCPUs (Intel Xeon).", "HSE06+SOC single point with band energies (12 atoms, 3×3×3 k-mesh, bands at 1 k-point): 95 s on 16 vCPUs (Intel Xeon).", "Together these used 36 vCPU-minutes."]}}